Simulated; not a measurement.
{"formula": "FeNi12Ga3", "space_group": "P4/mmm", "property": "magnetic ground state among collinear orders", "method": {"name": "r²SCAN", "program": "dft", "known_error": "On metals of V to Ni other than oxides and halides in our tests, it told rightly whether a magnet has a net moment or is an antiferromagnet in 82 of 96, made strong magnets' net moments 14% too large on average, and gave moments to 13 of 22 that have no magnetic order. Its competing phases and elements may have used any of our builds. Put on one zero, their energies agreed within 0.13 meV per atom in nine of ten, but about one magnetic run in fifty ended in another state."}, "notes": ["The moments are spins alone, and a site's is that within a sphere whose radius is about 0.4 of its atom's shortest bond.", "A label such as Ni1 counts that element's sites, in the structure's order.", "Moments that are too large can reverse the polarisation's sign, as they do in iron.", "In our tests r²SCAN made most magnetic metals' net moments too large, a few by over half. A weak moment can be several times too large, and even a large one may not be real."], "caution": "Some of these results are doubtful; see the notes after them.", "values": {"magnetic_order": "ferromagnetic", "kind_of_order_is_decided_in_this_method": true, "net_moment_μB_per_formula_unit": 8.23, "magnetisation_T": 0.54, "site_moments_μB": {"Fe": 3.2, "Ni1": 0.75, "Ni2": 0.39, "Ni3": 0.39, "Ni4": 0.64, "Ni5": 0.36, "Ga2": -0.03}, "spin_polarisation_at_fermi_level_percent": -51, "list_of_orders": [{"order": "parallel spins", "energy_meV_per_magnetic_atom": 0}, {"order": "spins opposed in none of the Fe–Fe pairs at 3.54 Å, none at 5.00 Å and half at 14.11 Å", "energy_meV_per_magnetic_atom": 6.8}, {"order": "spins opposed in none of the Fe–Fe pairs at 3.54 Å, none at 5.00 Å and all at 14.11 Å", "energy_meV_per_magnetic_atom": 12.4}, {"order": "spins opposed in half of the Fe–Fe pairs at 3.54 Å, half at 5.00 Å and all at 14.11 Å", "energy_meV_per_magnetic_atom": 70}, {"order": "spins opposed in all of the Fe–Fe pairs at 3.54 Å, none at 5.00 Å and none at 14.11 Å", "energy_meV_per_magnetic_atom": 78}]}, "structure": {"cell": {"a": 3.536, "c": 14.112}, "sites": [["Fe", "1a", 0, 0, 0], ["Ni", "1c", 0.5, 0.5, 0], ["Ni", "1d", 0.5, 0.5, 0.5], ["Ni", "2h", 0.5, 0.5, 0.249], ["Ni", "4i", 0, 0.5, 0.1223], ["Ni", "4i", 0, 0.5, 0.3743], ["Ga", "1b", 0, 0, 0.5], ["Ga", "2g", 0, 0, 0.2495]], "relaxed_in": "r²SCAN", "starting_structure": "a calculated one from the Alexandria database"}, "ground_state": {"method": "r²SCAN", "program": "dft", "energy_above_hull_meV_per_atom": 0}, "notes_on_the_results": {"notes": ["By their coarse meshes of k-points, the list's energies can be several meV off.", "The polarisation is averaged over about 0.1 eV, and is negative since it favours the minority spin.", "This is the lowest state found from ten collinear starts. The list's distances and energies, per magnetic atom, are from rougher runs with fewer k-points, on the structure relaxed from parallel spins. With the two compared states relaxed and with the full k-points, the best other state of short period (spins opposed in none of the pairs at 3.54 Å, none at 5.00 Å and all at 14.11 Å) lies 11.3 meV per magnetic atom higher. An order that turns over less often, as with two layers up and two down, or unevenly, as with one spin in four, lies closer to parallel spins, at +6.8 meV per magnetic atom in the rougher runs, but isn't counted as the best other state. The list leaves out further states, from +72 up. The atoms that count as magnetic here are all of the Fe and 5/12 of the Ni."]}}